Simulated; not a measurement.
{"material": "GaN with Sc on 66.7% of the cation sites, stress-free", "series": ["GaN with n Sc on cation sites, in a cell of 48 formula units, stress-free: the number n changes"], "method": "Plane-wave PAW DFT in our DFT code, with static nuclei, in a neutral periodic cell of 48 formula units, Sc32Ga16N48. Structures were searched with the learned potential PET-MAD, which also proposed the steps, and relaxed on r²SCAN+rVV10's forces at the k-point (¼, ¼, ¼). Values in r²SCAN, PBEsol and LDA are each relaxed again in that functional, on its own lattice, and HSE06's are single points on the r²SCAN+rVV10 structures. Energies, gaps and charges are taken on four k-points that include Γ, after a search for lower electronic states, which also tries spin in the main method, and in the others if the gap is narrow. A gap is between the last filled and the first empty level there, a defect's included. The smooth cutoff is centred at 570 eV, or 510 eV in HSE06. The cell's size and c/a are free, and it keeps its hexagonal shape. The cations are in one fixed quasi-random arrangement. Coordinations are Hoppe's effective ones, with their weighted bond lengths. The dopants' and vacancies' sites aren't searched again in the reversed state, so it can differ in energy. Uniform reversal is a climbing elastic band on which the columns of atoms along c are held in step. The atoms are otherwise free. A barrier is its top over the starting state. That top wasn't tested for a second unstable direction, so a lower way may lie beside it. The polarisation is half the charge that a reversal moves along c, by Berry phases. Those phases, and the images' and the reversed state's energies, are at (¼, ¼, ¼). The steepest slope is the field along c at which the band's own path would run downhill throughout. Nothing is relaxed in a field, so it only estimates the intrinsic coercive field. Real films switch by nuclei and moving walls, at lower fields. The free path holds no atoms, and its barrier depends on the cell's size. It was searched with PET-MAD, on which its way between the saddles rests. The other methods have only the saddle that is highest in the main one.", "known_errors": ["The checks against measurements give mean differences, for r²SCAN+rVV10 unless another method is named. Our marks were set beforehand. A value's is in brackets, and changes between compositions or stresses have to be within 50% of their size, with 80% going the right way.", "The polarisation, against the remanent one of AlScN, AlBN, AlYN, AlGdN, GaScN and ZnMgO films: 7% off on 15 values (mark 10%); the changes are 37% off; 6 of 6 go the right way. This met our marks.", "The steepest slope of a uniform reversal's energy against its polarisation, in stress-free cells, against alloy films' coercive fields: 4.0 times as large on 9 values (mark 50%). This missed our marks. In clamped AlScN it's 6 times. Films switch by nuclei and moving walls.", "That slope's relative changes, against those of coercive fields: the changes are 39% off; 12 of 14 go the right way. This met our marks.", "Barriers have no measured values. Other dopants weren't checked, nor the effects of vacancies.", "VASP's r²SCAN+rVV10 differs by 1% on 6 barriers (of 228 meV per formula unit on average).", "In undoped crystals, on 24 barriers (of 409 meV per formula unit on average), the differences from the RPA are 3% for r²SCAN+rVV10, 4% for r²SCAN, 8% for PBEsol, 4% for LDA and 2% for HSE06.", "The free path is searched twice, the second time harder, and the lower sound one is kept. ", "Our DFT code warns that the Berry phases' mesh is coarse, but 2×2×4 k-points changed 7 polarisations by 0.2% at most.", "Another quasi-random arrangement of the dopants changed 12 uniform barriers by 4% on average, and 19 meV per formula unit at most."], "doubts": ["Some of these results are doubtful; see the notes after them."], "starting_state": {"r²SCAN+rVV10": {"a_A": 3.549, "c_A": 4.637, "c_over_a": 1.306, "mean_u": 0.4615, "least_and_most_buckling_of_a_column_A": [0.06, 0.34], "volume_per_cation_site_A3": 25.29, "by_element": {"Sc": {"coordination": 4.6, "bond_A": 2.139, "bader_charge_e": 1.89}, "Ga": {"coordination": 4.0, "bond_A": 1.99, "bader_charge_e": 1.63}, "N": {"coordination": 4.2, "bond_A": 2.082, "bader_charge_e": -1.8}}}, "gap_eV": {"r²SCAN+rVV10": 1.74, "HSE06": 2.5}}, "uniform_reversal": {"by the layered hexagonal structure": {"motion": "Each buckled layer flattens, and buckles the other way.", "barrier_meV_per_formula_unit": {"r²SCAN+rVV10": 9.3, "r²SCAN": 12.7, "HSE06": 10.6}, "polarisation_uC_per_cm2": {"r²SCAN+rVV10": 38.2, "r²SCAN": 42.2}, "steepest_slope_as_a_field_there_and_back_MV_per_cm": {"r²SCAN+rVV10": [2.4, 2.2], "r²SCAN": [3.0, 2.6]}, "reversed_state's_energy_meV_per_formula_unit": {"r²SCAN+rVV10": 0.7, "r²SCAN": 0.9}, "r²SCAN+rVV10": {"anions'_mean_travel_against_the_cations_A": 0.346, "effective_charge_of_an_anion_over_that_travel_e": -3.48, "images": {"charge_switched_uC_per_cm2": [0.0, 3.9, 8.5, 14.2, 20.6, 28.3, 38.0, 46.0, 53.7, 60.9, 66.8, 72.2, 76.3], "energy_meV_per_formula_unit": [0.0, 0.6, 2.1, 4.3, 6.3, 8.1, 9.0, 8.5, 7.1, 5.1, 3.1, 1.4, 0.7], "largest_force_left_eV_per_A": 0.03}}, "top": {"r²SCAN+rVV10": {"a_A": 3.583, "c_A": 4.496, "c_over_a": 1.255, "mean_u": 0.4988, "least_and_most_buckling_of_a_column_A": [-0.01, 0.02], "volume_per_cation_site_A3": 24.99, "by_element": {"Sc": {"coordination": 4.8, "bond_A": 2.147, "bader_charge_e": 1.89}, "Ga": {"coordination": 4.3, "bond_A": 2.042, "bader_charge_e": 1.64}, "N": {"coordination": 4.6, "bond_A": 2.111, "bader_charge_e": -1.81}}}, "gap_eV": {"r²SCAN+rVV10": 1.5, "HSE06": 2.25}}}}, "lowest_free_path_found": {"search": "PET-MAD relaxed 10 paths, towards 1 reversed state. The one that was kept, by its r²SCAN+rVV10 top, began as the route by the layered hexagonal structure, taken as a moving front. It has 2 high summits in PET-MAD, of which r²SCAN+rVV10 refined 1.", "barrier_meV_per_formula_unit": {"r²SCAN+rVV10": 6.3, "HSE06": 6.9}, "r²SCAN+rVV10": {"barrier_eV_per_cell": 0.3, "barrier_over_the_lowest_uniform_one": 0.68, "columns_at_the_top": {"under a fifth of the way": 7, "on their way": 17, "over four fifths of the way": 0}}, "top": {"r²SCAN+rVV10": {"a_A": 3.569, "c_A": 4.554, "c_over_a": 1.276, "mean_u": 0.482, "least_and_most_buckling_of_a_column_A": [-0.13, 0.24], "volume_per_cation_site_A3": 25.12, "by_element": {"Sc": {"coordination": 4.7, "bond_A": 2.146, "bader_charge_e": 1.89}, "Ga": {"coordination": 4.0, "bond_A": 2.012, "bader_charge_e": 1.64}, "N": {"coordination": 4.4, "bond_A": 2.097, "bader_charge_e": -1.8}}}, "gap_eV": {"r²SCAN+rVV10": 1.56, "HSE06": 2.32}}}, "changes": {"from": "GaN, stress-free", "the barrier to uniform reversal by the layered hexagonal structure, in meV per formula unit": {"r²SCAN+rVV10": -480.9, "r²SCAN": -482.7, "HSE06": -479.1, "methods_agree_on_the_sign": "yes among these, but the wurtzite phase isn't kept in PBEsol and LDA"}, "the barrier on the lowest free path found, in meV per formula unit": {"r²SCAN+rVV10": -119.9, "HSE06": -109.5, "methods_agree_on_the_sign": "yes among these, but the wurtzite phase isn't kept in PBEsol and LDA, and there is no value in r²SCAN"}, "the polarisation that reverses by the layered hexagonal structure, in μC/cm²": {"r²SCAN+rVV10": -96.0, "r²SCAN": -91.3, "methods_agree_on_the_sign": "yes among these, but the wurtzite phase isn't kept in PBEsol and LDA"}}, "r²SCAN+rVV10_structure_at_the_top_by_the_layered_hexagonal_structure": {"cell_A": [[10.748, 0.0, 0.0], [0.0, 12.411, 0.0], [0.0, 0.0, 8.991]], "fractional_positions": {"Sc": "0.9957 0.0041 0.9895; 0.9965 0.1714 0.2415; 0.1628 0.4159 0.2403; 0.9944 0.0025 0.4884; 0.9942 0.1786 0.7389; 0.9957 0.4971 0.9853; 0.1612 0.7460 0.9884; 0.1644 0.9146 0.2401; 0.9947 0.5001 0.4934; 0.1572 0.7469 0.4916; 0.1640 0.9175 0.7392; 0.3347 0.0001 0.9912; 0.5077 0.2476 0.9899; 0.3328 0.1700 0.2416; 0.5042 0.4136 0.2431; 0.3386 0.0016 0.4889; 0.3301 0.1738 0.7394; 0.5072 0.4136 0.7418; 0.3329 0.4947 0.9893; 0.5050 0.7479 0.9883; 0.3334 0.6663 0.2425; 0.3315 0.4925 0.4929; 0.5072 0.7533 0.4914; 0.3335 0.6642 0.7387; 0.5073 0.9217 0.7404; 0.6735 0.0017 0.9920; 0.6704 0.1626 0.2492; 0.8299 0.4165 0.2392; 0.8362 0.7455 0.9865; 0.6736 0.6682 0.2423; 0.6713 0.5003 0.4947; 0.8318 0.9149 0.7354", "Ga": "0.1632 0.2516 0.9912; 0.1639 0.2538 0.4897; 0.1629 0.4176 0.7405; 0.9972 0.6670 0.2409; 0.9945 0.6629 0.7382; 0.5026 0.2475 0.4940; 0.5058 0.9158 0.2390; 0.8312 0.2542 0.9929; 0.6694 0.0002 0.4920; 0.8315 0.2523 0.4905; 0.6706 0.1699 0.7402; 0.8299 0.4175 0.7417; 0.6669 0.4981 0.9919; 0.8343 0.9122 0.2413; 0.8313 0.7514 0.4918; 0.6727 0.6636 0.7407", "N": "0.9908 0.9988 0.2394; 0.1647 0.2495 0.2441; 0.9971 0.1739 0.4907; 0.1622 0.4121 0.4866; 0.9980 0.0060 0.7374; 0.1629 0.2625 0.7352; 0.9965 0.1783 0.9888; 0.1632 0.4092 0.9927; 0.9958 0.5081 0.2400; 0.1579 0.7451 0.2403; 0.9854 0.6700 0.4939; 0.1652 0.9173 0.4879; 0.9974 0.4975 0.7395; 0.1577 0.7445 0.7381; 0.9990 0.6616 0.9844; 0.1641 0.9169 0.9900; 0.3427 0.9960 0.2400; 0.5037 0.2463 0.2349; 0.3344 0.1742 0.4905; 0.5029 0.4068 0.4937; 0.3331 0.0023 0.7381; 0.5092 0.2448 0.7448; 0.3245 0.1719 0.9889; 0.5092 0.4178 0.9890; 0.3346 0.4972 0.2406; 0.5023 0.7569 0.2403; 0.3337 0.6647 0.4908; 0.5113 0.9229 0.4951; 0.3278 0.4930 0.7405; 0.5112 0.7452 0.7398; 0.3336 0.6645 0.9883; 0.5044 0.9177 0.9821; 0.6708 0.9892 0.2422; 0.8312 0.2513 0.2454; 0.6677 0.1651 0.4951; 0.8330 0.4093 0.4892; 0.6725 0.0120 0.7425; 0.8220 0.2598 0.7370; 0.6802 0.1699 0.9959; 0.8233 0.4134 0.9891; 0.6662 0.5012 0.2502; 0.8439 0.7543 0.2385; 0.6757 0.6708 0.4867; 0.8258 0.9130 0.4906; 0.6752 0.5043 0.7395; 0.8323 0.7412 0.7388; 0.6698 0.6552 0.9951; 0.8354 0.9136 0.9808"}}, "notes_on_the_results": {"doubts": ["In PBEsol, the wurtzite phase flattened into the non-polar layered structure. It ended with a mean buckling of 0.15 Å, 11 columns flat, and its atoms 0.09 Å rms sideways from their sites.", "In LDA, the wurtzite phase flattened into the non-polar layered structure. It ended with a mean buckling of 0.14 Å, 11 columns flat, and its atoms 0.09 Å rms sideways from their sites.", "In r²SCAN no saddle was found near the free path's top, so it has no value there."]}, "run_times": ["one route's r²SCAN+rVV10 relaxations and elastic bands in our DFT code, with starts and steps from PET-MAD (96 atoms): 802 s on 4 vCPUs (AMD EPYC).", "a search for paths with PET-MAD, and its r²SCAN+rVV10 saddles in our DFT code (96 atoms): 1,802 s on 8 vCPUs (AMD EPYC).", "a search for paths with PET-MAD, and its r²SCAN+rVV10 saddles in our DFT code (96 atoms): 3,816 s on 16 vCPUs (AMD EPYC).", "r²SCAN+rVV10 single points in our DFT code, with a search for lower electronic states and Bader charges (96 atoms): 577 s on 16 vCPUs (AMD EPYC).", "the phases, bands and saddle relaxed again in r²SCAN, in our DFT code, with steps from PET-MAD (96 atoms): 809 s on 8 vCPUs (AMD EPYC).", "r²SCAN single points in our DFT code, with a search for lower electronic states (96 atoms): 225 s on 16 vCPUs (AMD EPYC).", "the phases, bands and saddle relaxed again in PBEsol, in our DFT code, with steps from PET-MAD (96 atoms): 156 s on 8 vCPUs (AMD EPYC).", "PBEsol single points in our DFT code, with a search for lower electronic states (96 atoms): 80 s on 16 vCPUs (AMD EPYC).", "the phases, bands and saddle relaxed again in LDA, in our DFT code, with steps from PET-MAD (96 atoms): 143 s on 8 vCPUs (AMD EPYC).", "LDA single points in our DFT code, with a search for lower electronic states (96 atoms): 92 s on 16 vCPUs (AMD EPYC).", "HSE06 single points in our DFT code, with a search for lower electronic states (96 atoms): 57 s on one H200.", "r²SCAN+rVV10 single points in our DFT code, with a search for lower electronic states and Berry phases (96 atoms): 620 s on 8 vCPUs (AMD EPYC).", "r²SCAN single points in our DFT code, with a search for lower electronic states and Berry phases (96 atoms): 397 s on 16 vCPUs (AMD EPYC)."]}